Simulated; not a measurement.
{"formula": "Rb2ThBr4Cl2", "space_group": "C2/m", "property": "refractive index and optical absorption", "method": {"name": "r²SCAN+rVV10 by independent particles, moved to HSE06's gap, without excitons, local fields, phonons or spin–orbit coupling", "program": "dft", "known_error": "In our tests on 54 crystals with direct gaps over 1.2 eV, it missed the refractive index measured below the gap by 3% on average, while Abbe numbers were about a quarter too high, and absorption near the edge was often only half the measured."}, "notes": ["The onsets rest on HSE06's gap, which is too narrow in such halides, and leave out excitons, which lower a real edge and so take back part of that error. In our tests on five, that gap lay from 1.5 eV under the measured edge of absorption to 0.3 above it.", "The remaining notes are on the crystal's structure and ground state.", "The gap of a halide in r²SCAN+rVV10 is typically 25 to 35% too narrow, by our tests."], "caution": "Some of these results are doubtful; see the notes after them.", "structure": {"cell": {"a": 13.061, "b": 7.726, "c": 7.93, "beta": 128.11}, "sites": [["Rb", "4i", 0.247, 0, 0.7633], ["Th", "2a", 0, 0, 0], ["Br", "8j", 0.0378, 0.2573, 0.2897], ["Cl", "4i", 0.2527, 0, 0.1844]], "relaxed_in": "r²SCAN+rVV10", "starting_structure": "a calculated one, made by putting other elements into a structure from the Materials Project or the Crystallography Open Database and relaxing it with the learned potential PET-OMat"}, "values": {"refractive_index_at_long_wavelengths": 1.76, "electronic_permittivity": 3.11, "refractive_index_at_589_nm": 1.8, "refractive_index_at_589_nm_by_polarisation": {"nearly perpendicular to the bc plane": 1.77, "along b": 1.81, "at 6° from c": 1.81}, "birefringence_at_long_wavelengths": 0.036, "birefringence_at_589_nm": 0.041, "abbe_number": 33, "onset_of_direct_absorption_at_1_per_μm_eV": 5.61, "onset_above_band_gap_eV": 0.25, "onset_of_direct_absorption_at_10_per_μm_eV": 5.79, "direct_absorption_at_589_nm_per_μm": 0, "efficiency_of_an_ideal_solar_cell_0.5_μm_thick_by_direct_absorption_percent": 0.0}, "ground_state": {"method": "r²SCAN+rVV10", "program": "dft", "energy_above_hull_meV_per_atom": 34, "magnetic_order": "none"}, "notes_on_the_results": {"notes": ["Every transition is moved up by 0.77 eV, which makes the least direct gap 5.36 eV, as in HSE06. That is also its band gap.", "The transition across r²SCAN+rVV10's least direct gap, at Γ, is forbidden or nearly so: its Kane energy 2|p|²/m is under 0.01 eV. The first transition at that point whose mean Kane energy is 1 eV or more lies 0.65 eV higher.", "Some polarisation reaches 1 per μm at 5.60 eV, and at 5.80 eV all of them do, a spread of 0.20 eV. The first polarisation lies along b and the last nearly perpendicular to the bc plane, 90° apart.", "Up to 12 eV, the mean ε₂, smoothed by 0.1 eV, has peaks of 4.4 at 6.7 eV and 4.5 at 9.8 eV.", "Spin–orbit coupling, which is left out, narrows the least direct gap by 0.05 eV, and may move the onsets by as much."]}, "run_times": {"this_property": ["HSE06 single point with band energies (9 atoms, 16 k-points, bands at 3 k-points): 10 s on 16 vCPUs (AMD EPYC).", "r²SCAN+rVV10 single point with independent-particle optics (9 atoms, 60 k-points, 102 bands, k·p interpolation between the k-points): 50 s on 4 vCPUs (AMD EPYC).", "r²SCAN+rVV10 single point with independent-particle optics (9 atoms, 60 k-points, 1 k-point for the optics, 42 empty bands): 31 s on 4 vCPUs (AMD EPYC).", "Together these used 8.1 vCPU-minutes."]}}